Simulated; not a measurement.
{"material": "amorphous Ta₆₄Ge₃₆ oxide", "family": "optical oxide films and glasses", "design": {"base": "Ta", "second": "Ge", "second_percent": 36, "third": null, "third_percent": 0, "fourth": null, "fourth_percent": 0}, "nominal_atomic_percent": {"Ge": 10.84, "O": 69.88, "Ta": 19.28}, "method": "The learned potential PET-MAD-S 1.6 cooled 6 melts of about 102 atoms (starting temperature 4000 to 4300 K) at 89 to 95 K/ps, with its pressure corrected to DFT's, to 45% of their starting temperature, and then to 300 K in a few ps. r²SCAN+rVV10 then relaxed each glass's atoms and volume at 0 K. Springs kept the hot anions from pairing. So fast a quench leaves more disorder than a real glass has, and the composition may really crystallise or unmix. VASP then calculated the cells in r²SCAN+rVV10 at one k-point, without spin. A cell counts as relaxed if no force is over 0.15 eV/Å. A learned potential proposes how the ions follow a strain or a field, and directions in which it slides are pinned. That can leave one cell's modulus a fifth too high. The moduli are Voigt's averages, an upper bound. Neighbours are counted within 1.32 times the cation's usual distance to its three nearest anions, and their means are over the cations. The mean bond length averages each kind of bond's median. The formation energy is from the elements' crystals and molecules, whose runs had their own cutoff and k-meshes, with no correction. The electrons' responses are plain r²SCAN's. The spectrum is of independent electrons on a finer mesh, with the empty bands raised by HSE06's shift. Tauc's line is fitted where α is 30,000 to 200,000 per cm, and no gap is given where it ends well below the cells' lowest transitions. The index is at 633 nm, from ε∞ in a finite field, with that spectrum's dispersion.", "check_against_measurements": {"summary": "Against measurements on dense films and bulk glasses of oxides and oxynitrides, this method's mean error, and its root-mean-square error in a change, were: density 1% low and 5% (45 cases); Young's modulus 18% low and 21% (29 cases); index 1% high and 3% (34 cases); dielectric constant κ 3% low and 37% (76 cases); Tauc gap 13% low and 23% (31 cases, and 1 with no value). Over amorphous materials of all sorts, they were 1% high and 2% for 50 bond lengths, and 1% high and 13% for 53 coordination numbers. No formation energy or thermal conductivity was compared.", "properties": {"density": {"bar": "met", "least_change_taken_as_resolved": "12%"}, "Young's modulus": {"bar": "missed, with an error in a change of 21% (23% among films), against a bar of 11% and 64% for predicting no change", "least_change_taken_as_resolved": "26%"}, "refractive index": {"bar": "missed, with an error in a change of 4.1% among films, against a bar of 3.5% and 19% for predicting no change", "least_change_taken_as_resolved": "7%"}, "dielectric constant κ": {"bar": "missed, with an error in a change of 37% (45% among films), against a bar of 15% and 90% for predicting no change", "least_change_taken_as_resolved": "57%"}, "Tauc gap": {"bar": "missed, with an error in a change of 23%, against a bar of 9% and 39% for predicting no change", "least_change_taken_as_resolved": "26%"}, "mean bond length": {"bar": "missed, with an error in a change of 2.7% among films, against a bar of 2% and 22% for predicting no change", "least_change_taken_as_resolved": "4%"}, "mean coordination number": {"bar": "missed, with an error in a change of 13% (15% among films), against a bar of 10% and 69% for predicting no change", "least_change_taken_as_resolved": "17%"}}}, "density_g_per_cm3": {"mean": 6.28, "standard_error": 0.095, "cells": 6}, "youngs_modulus_gpa": {"mean": 80.99, "standard_error": 3.373, "cells": 6}, "refractive_index": {"mean": 1.96, "standard_error": 0.023, "cells": 4}, "static_dielectric_constant": {"mean": 13.071, "standard_error": 0.915, "cells": 4}, "tauc_gap_ev": {"mean": 4.953, "standard_error": 0.059, "cells": 4}, "mean_coordination": {"mean": 5.12, "standard_error": 0.04, "cells": 6}, "mean_bond_length_angstrom": {"mean": 1.893, "standard_error": 0.004, "cells": 6}, "formation_energy_ev_per_atom": {"mean": -2.597, "standard_error": 0.004, "cells": 6}, "reuss_lower_bound_on_youngs_modulus_gpa": 73.281, "neighbours": {"Ge": {"O": {"number": 4.212, "median_distance_angstrom": 1.756}}, "O": {"Ge": {"number": 0.651, "median_distance_angstrom": 1.756}, "Ta": {"number": 1.555, "median_distance_angstrom": 1.95}}, "Ta": {"O": {"number": 5.627, "median_distance_angstrom": 1.95}}}, "spectrum": {"note": "Near and below the gap it includes the defect states that so fast a quench leaves.", "photon_energy_ev": [4.0, 4.5, 5.0, 5.5, 6.0, 6.5, 7.0, 7.5, 8.0], "epsilon_2": [0.0, 0.0, 0.063, 0.769, 2.466, 4.024, 4.695, 4.563, 4.2]}, "notes_on_the_results": {"remarks": ["HSE06's highest filled and lowest empty levels at Γ, which may be a defect's, lie 4.66, 4.76, 5.05, 4.95 eV apart in the cells. It puts the six levels on each side of the gap 1.10 eV further apart, on average, than r²SCAN does.", "Tauc's line is fitted to the cells' mean r²SCAN spectrum of independent electrons, raised by that much, where α is 30,000 to 200,000 cm⁻¹. α first reaches 10,000 cm⁻¹ at 5.10 eV and 100,000 cm⁻¹ at 5.55 eV.", "The cells' own indices are 2.020, 1.965, 1.915, 1.938, and those cells' mean density is 6.328 g/cm³."]}, "run_times": ["melt and quench on the learned potential PET-MAD-S 1.6 (with VASP's single points, to correct its pressure), 6 runs (96 to 103 atoms): 4,966 to 8,247 s each on 4 vCPUs (AMD EPYC, Intel Xeon).", "r²SCAN+rVV10 relaxation in VASP, 6 runs (96 to 103 atoms): 867 to 6,628 s each on 16 vCPUs (AMD EPYC).", "r²SCAN response to a field in VASP, 4 runs (96 to 103 atoms): 1,629 to 3,206 s each on 16 vCPUs (AMD EPYC, Intel Xeon).", "r²SCAN+rVV10 force constants in VASP, 4 runs (96 to 103 atoms): 1,260 to 1,585 s each on 16 vCPUs (AMD EPYC, Intel Xeon).", "r²SCAN+rVV10 elastic constants in VASP, 6 runs (96 to 103 atoms): 1,772 to 3,646 s each on 16 vCPUs (AMD EPYC, Intel Xeon).", "HSE06 levels in VASP, 4 runs (96 to 103 atoms): 251 to 356 s each on 16 vCPUs (AMD EPYC).", "r²SCAN optical spectrum in VASP, 4 runs (96 to 103 atoms): 610 to 971 s each on 16 vCPUs (AMD EPYC, Intel Xeon).", "r²SCAN response to a field in VASP (again, by damped steps, as the Born charges had missed their sum rule) (103 atoms): 4,738 s on 16 vCPUs (AMD EPYC)."]}